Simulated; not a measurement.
{"film": "amorphous In–Ga–Zn oxide (In:Ga:Zn = 1:1:2)", "defect": "an oxygen vacancy", "method": "Plane-wave PAW DFT in VASP 6.6.1, with the potentials In_d, Ga_d_GW, Zn, O and H, at 450 eV, in a periodic amorphous cell of about 72 metal atoms, made self-consistent at the one k-point (¼, ¼, ¼). Each run begins with a rough one in PBEsol, which in a charged cell gives a BRMIX warning, as it starts from neutral atoms. Every run is a single point at a structure that r²SCAN relaxed in our DFT code, in a cell that a learned potential had quenched. A defect's structure is a minimum from a search about one site. It needn't be the lowest there, nor its charge the stable one. The cell has one defect for about 100 O, and a uniform background cancels any charge. Its O are matched to the perfect film's by the least movement, which also names any vacant site, and a distance from the defect is from the nearest of that site and its H. r²SCAN and LAK are meta-GGAs, and HSE06 is a screened hybrid. A shift is a core electron's binding energy, as XPS sees it, less its element's mean in the perfect cell. An initial-state shift has no hole, and is that of the depth of r²SCAN's 1s level, for the metals too. A shift with the hole comes from the cost in total energy of taking an electron from one atom's O 1s, In 3d, Ga 2p or Zn 2p shell and out of the cell, while the valence electrons relax, without spin, and the atoms and the other core electrons are held. That cost less the 1s level's depth is set against its mean over eight O, or two atoms of that metal, drawn at random from the perfect cell, and the difference is added to the initial-state shift. A defect's cell is aligned with the perfect one on the levels of the half of the atoms that lie furthest from the defect. The atoms described are any hydroxyl's O, the nearest metal to any H on metal and, where electrons are trapped, the nearby metal or pair of metals whose spheres gain most s electrons in r²SCAN. Beside an H, those must also match the metals that hold the electrons in our DFT code. If that leaves no O or no metal, the most changed one is added, which is that within 4 Å whose 1s level the defect moves most, up or down. In, Ga and Zn count as bonded to O within 2.65, 2.35 and 2.5 Å, and to H within 2.45, 2.2 and 2.25, and H to O within 1.3.", "film's_making": "The film is modelled by 8 cubic, periodic and stoichiometric cells of 162 atoms, with no surface and no hydrogen of their own. A learned potential cooled each from a melt, at 30 K/ps from 1,900 to 700 K, at no pressure. Most compositions were cooled more slowly, but those like this one then tend to crystallise. r²SCAN relaxed the cells to zero pressure, though a cube keeps a shear stress of about 1 GPa, and aged them: it put a vacancy (neutral, and +2) or a proton at each O, or a hydride beside each metal atom, relaxed, undid that and relaxed again, and kept any form that was over 0.04 eV lower with no O–O or metal–metal bond. A wider search can still find lower ones. A sputtered or ALD film isn't made so, and its structure may differ.", "known_errors": "An initial-state shift can have the wrong sign beside a defect: in our first 450 or so defects, r²SCAN's hole added 0.4 to 1.0 eV at a hydroxyl, and took 0.3 to 1.0 eV from a metal with trapped electrons, 0.2 ± 0.1 from a hydride's metal and 0.1 ± 0.2 from an O beside a vacancy. Beside a charged defect that was alone, with no free carriers, the shifts would be roughly 0.2 eV higher for each positive charge and lower for each negative one, which can be 100% of them, and that isn't added. The few drawn atoms leave the zero of the shifts with a hole unsure by about 0.04 eV, or 8% of a shift of 0.5 eV. In five defects' cells, a cutoff of 600 eV or four k-points moved r²SCAN's shifts by at most 0.01 eV, or 2% of their mean size. Between gases, such shifts were within about 5% of those of PySCF with all electrons, though each metal had only two or three gases. No larger cell was tried, and no second code has repeated a film.", "lab_check": "Against hydroxyls' measured O 1s shifts in eight crystalline hydroxides and oxyhydroxides, r²SCAN's were 14% (0.16 eV) off on average, mostly too small, which passes our bar of 25%. LAK's and HSE06's were 12% off. In amorphous InGaZnO₄, ZnGa₂O₄ and ZnAl₂O₄, seven separations of O 1s from a metal's line, less the same in that metal's own oxide, were 92% (0.23 eV) off in r²SCAN, which misses that bar, though the sources themselves scatter by 0.1 to 0.3 eV. The shifts of metal–metal bonds in GaSe and InSe had the right sign and were 33% too small, but are too few for a test. No shift at a vacancy or a hydride was checked.", "series": "XPS shifts: oxygen vacancies in amorphous In–Ga–Zn oxide (In:Ga:Zn = 1:1:2)", "cell": {"name": "cell 4, site 136", "atoms_with_no_defect": "In18 Ga18 Zn36 O90", "side_Å": 12.73, "film's_density_g/cm³": 5.67}, "charge": "0", "metals_about_the_vacant_site_in_the_perfect_film": "InGaZn2", "atoms_within_4_Å_of_the_defect_or_described_below,_by_their_numbers_in_this_cell,_xyz_in_Å": "the vacant site: 0.00 0.00 0.00; In 9: -0.36 1.14 -0.92; Zn 46: 1.24 -0.81 -1.58; Zn 59: -1.11 -1.76 0.86; O 118: 0.41 -1.51 1.94; Ga 35: 0.85 0.15 2.51; O 137: -2.80 -0.98 0.21; O 144: 2.33 -1.95 -0.30; O 160: -0.65 2.98 0.20; O 106: -0.39 1.44 2.85; O 101: 2.53 0.59 1.92; O 113: 2.78 0.42 -1.70; O 75: -2.46 1.60 -1.56; O 100: -1.08 -3.18 -0.56; O 105: 0.51 2.28 -2.49; Zn 48: 1.53 -2.90 1.14; Ga 28: -3.41 0.67 -0.20; In 2: 3.67 -0.33 0.22; O 80: 0.81 -2.09 -2.95; Ga 24: 2.30 2.20 -1.98; O 151: 2.42 3.05 -0.36", "atoms": [{"line": "O 1s of atom 105", "is": "the most changed O within 4 Å", "neighbours_(and_how_many_O_each_metal_has)": "Ga at 1.86 Å (4 O), Zn at 1.91 Å (4 O), In at 2.13 Å (3 O)", "from_the_defect_Å": 3.41, "in_the_perfect_film": "Ga at 1.89 Å (4 O), Zn at 1.98 Å (4 O), In at 2.03 Å (4 O)", "moved_from_there_Å": 0.1, "initial-state_shift_in_r²SCAN_eV": -0.32, "of_which_the_change_from_the_perfect_film_eV": -0.68, "shift_with_the_hole_eV": {"r²SCAN": -0.47, "LAK": -0.48, "HSE06": -0.49}}, {"line": "In 3d of atom 9", "is": "a metal with a share of the trapped electrons", "neighbours": "O at 2.13, 2.17 and 2.24 Å; nearest metal Zn at 2.61 Å", "from_the_defect_Å": 1.51, "in_the_perfect_film": "O at 2.03, 2.03, 2.04 and 2.09 Å; nearest metal Zn at 3.16 Å", "moved_from_there_Å": 0.62, "s_electrons_gained_in_r²SCAN": 0.21, "initial-state_shift_in_r²SCAN_eV": 0.34, "of_which_the_change_from_the_perfect_film_eV": -0.12, "shift_with_the_hole_eV": {"r²SCAN": -0.16, "LAK": -0.17, "HSE06": -0.16}}], "other_atoms_within_4_Å": {"columns": "the atom (and its neighbours), its distance from the defect in Å, its initial-state shift in r²SCAN, and the change in that from the perfect film, in eV", "rows": ["Zn 46 (3 O, was 4 O) 2.17 0.65 0.48", "Zn 59 (4 O, was 5 O) 2.25 0.14 -0.07", "O 118 (GaZn2, was InGaZn2) 2.49 0.18 -0.62", "Ga 35 (4 O) 2.65 0.18 -0.20", "O 137 (In2GaZn) 2.97 0.33 0.04", "O 144 (In2Zn2) 3.05 0.47 -0.03", "O 160 (In2Zn2) 3.05 0.12 -0.34", "O 106 (In2Ga) 3.22 0.09 -0.01", "O 101 (InGaZn2) 3.23 0.10 -0.04", "O 113 (InGaZn) 3.29 -0.30 -0.04", "O 75 (InGa2Zn, was InGa2) 3.32 0.87 0.10", "O 100 (InZn3) 3.41 0.04 -0.12", "Zn 48 (3 O) 3.47 0.56 -0.30", "Ga 28 (4 O) 3.48 0.62 0.04", "In 2 (6 O) 3.69 -0.17 0.07", "O 80 (GaZn2) 3.70 0.29 0.37", "Ga 24 (4 O) 3.76 -0.49 -0.18", "O 151 (GaZn2) 3.91 -0.57 -0.15"]}, "initial-state_shifts_in_r²SCAN_of_the_cell's_89_O": {"mean_change_from_the_perfect_film_of_the_12_within_4_Å_eV": -0.13, "greatest_eV": {"here": 0.87, "at_the_same_sites_in_the_perfect_film": 0.8}, "number_over_+0.8_eV": {"here": 1, "at_the_same_sites_in_the_perfect_film": 0}}, "mean_seconds_for_one_hole_on_16_vCPUs,_with_the_last_two_starting_from_r²SCAN's_orbitals": {"the start in PBEsol": 220, "r²SCAN": 300, "LAK": 374, "HSE06": 2022}, "run_times": ["r²SCAN ground state, with core levels and field gradients, in VASP, 2 runs (161 to 162 atoms): 636 to 815 s each on 16 vCPUs (AMD EPYC, Intel Xeon).", "single points with a core hole in r²SCAN, then LAK, then HSE06, in VASP, 2 runs (161 atoms): 2,897 to 2,938 s each on 16 vCPUs (Intel Xeon).", "LAK ground state, with core levels and field gradients, in VASP (161 atoms): 976 s on 16 vCPUs (AMD EPYC).", "HSE06 ground state, with core levels and field gradients, in VASP (161 atoms): 3,048 s on 16 vCPUs (AMD EPYC)."]}